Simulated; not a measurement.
{"property": "adsorption energy beyond DFT", "adsorbate": "F", "adsorbate_name": "fluorine atom", "adsorbate_formula": "F", "surface": "bare W(110)", "series": ["Adsorption of single atoms on bare W(110), changing the element", "Adsorption of the radicals CH3, NH2, OH and F on bare W(110), changing the element", "Adsorption of F on the close-packed faces of bare metals, changing the metal", "Adsorption of F on the metals, nitrides and oxides that meet in selective deposition, changing the surface"], "definition": "The energy of the slab with one adsorbate, less those of the relaxed clean slab and the free adsorbate, so that a negative one means binding. It has no zero-point, thermal or spin–orbit term.", "slab": "The slab was cut from the bulk crystal, with 4 atomic layers. The lowest 2 are held at the bulk's places. Its cell has 64 W, and one adsorbate on one side, which is 0.88 per nm².", "structures": "A value beyond DFT is from single points on r²SCAN+rVV10's lattice and structures, and not at its own minimum. The structure with the adsorbate is the lowest found in which it stays whole, from poses that learned potentials proposed. It is bonded to 2 W of the surface.", "methods": {"RPA": "Exact exchange and the RPA's correlation on PBEsol's orbitals, with PAW, cutoffs of 570 eV for the orbitals and 200 eV for the response, and the DFT code's own corrections for that cutoff and for the mesh. It takes the whole slab, without spin, in a cell 22 Å high, with a shifted 2×2 mesh, and the free adsorbate in a box, spin-polarised, with 1 unpaired electron. The slab has Fermi–Dirac smearing of 0.1 eV.", "the functionals": "Plane-wave PAW DFT, with a dipole correction and Gaussian smearing of 0.2 eV, extrapolated to none. r²SCAN+rVV10 relaxed the slabs at a cutoff of 570 eV with a Γ-centred 3×3 mesh. rev-vdW-DF2, vdW-DF2 and RPBE each relaxed the lowest structure and its references again, with no search of its own (so a looser form may be lower in it) and with the slab scaled to its own lattice, at 510 eV (570 for vdW-DF2). The free adsorbate is in a box, at Γ with 0.01 eV of smearing. The DFT code's cutoffs are the middle of a smooth edge, and its single points have its search for lower electronic states. The slab's runs have no spin, and that with the adsorbate was tested for a magnetic state."}, "known_errors": {"beyond DFT": "This sort of face and adsorbate is unchecked against measurements. Against 14 measured energies of H, O, I, CH₃, CO and NO on late transition metals, RPA erred by 0.12 eV (6%) on average, which met our marks; r²SCAN+rVV10 erred by 0.54 eV (27%) in the same cases. In tests of convergence alone, a finer mesh or a higher response cutoff moved the RPA by 0.01 eV (1%) on average.", "the functionals": "Against 21 measured energies of atoms, CH₃, CO and NO on late transition metals, most at a higher coverage than ours, r²SCAN+rVV10 failed our check. It missed them by 0.55 eV on average (23% of their mean), always binding too strongly, and changes between like cases by 0.14 eV (38%). The other methods' errors in the energies were 20% in rev-vdW-DF2, 8% in vdW-DF2 and 8% in RPBE. For CO and NO alone r²SCAN+rVV10's error was 51%, and it put CO on another site on 4 of 5 metals where it is measured on top. None of those adsorbates had F. Against the RPA on its own structures, on Cu, Ru, Mo and TiN, r²SCAN+rVV10 bound molecules more strongly by 0.42 eV on average (44%, in 38 cases), and atoms and radicals by 0.45 eV (12%, in 17). rev-vdW-DF2 did so by 21% and 13%. In 70 random cases, two searches that were at least as thorough as this one differed by over 0.05 eV in five (by up to 1.2 eV, or about 50%), and in a sixth only one of them found a minimum with the molecule whole. So a lower structure is missed in a few per cent or more. In 25 cases, 1.3 to 2 times the area moved the energy by 0.02 eV on average (1%), and 0.19 at most. On ten metallic faces two more held layers moved CO's and O's energies by 0.06 eV on average (2%), and by 0.13 at most."}, "adsorption_energy_eV": {"RPA": -4.23, "r²SCAN+rVV10": -4.99, "rev-vdW-DF2": -5.08, "vdW-DF2": -4.85, "RPBE": -4.57}, "agreement": "All the methods agree on the sign.", "structure": {"about": "In Å, from the slab's nearest atom, with z along the outward normal.", "cell_ang": [[10.951, 0.0, 0.0], [-3.65, 10.325, 0.0], [0.0, 0.0, 24.0]], "adsorbate": ["F -1.39 0.03 1.61"], "nearest_atoms_of_the_slab": ["W 0.00 0.00 0.00", "W -2.77 0.05 0.00", "W -1.85 -2.62 -0.09", "W -0.92 2.67 -0.09", "W 0.88 -2.56 -0.07", "W -3.65 2.62 -0.07", "W -0.93 -1.26 -2.21", "W -1.84 1.31 -2.21", "W 2.70 0.03 -0.06", "W -5.47 0.03 -0.06"]}, "run_times": ["the RPA on PBEsol's orbitals, in the DFT code, 2 runs (64 to 65 atoms): 197 to 215 s each on one H200.", "the RPA on PBEsol's orbitals, in the DFT code (1 atoms): 12 s on one H100."]}